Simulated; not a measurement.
{"material": "amorphous SiO₂/largely crystalline HfO₂ with an oxide layer of Dy, at 10.9×10¹⁴ cations/cm²", "family": "thinner and thicker dipole layers between amorphous silica and largely crystalline hafnia", "design": {"dopant": "Dy", "codopant": null, "share": 50, "cations": 12}, "added_cations_1e14_per_cm2": {"Dy": 10.88}, "method": "Learned potentials made this structure. NEP89 quenched the two films, and PET-MAD relaxed them, and then, with every mass set to 25 u, melted the middle of the stack at 5000 K, held it at 3200 K for 4.5 ps, cooled it to 1400 K in 9 ps and then to 100 K, and relaxed it. r²SCAN in our DFT code at 500 eV (PAW, Γ point, dipole correction) then relaxed it for up to 12 steps, towards 0.12 eV/Å. Atoms tagged 0 stayed where the potentials put them, and those tagged 2 moved as one body. The undoped stacks' and crystalline oxides' values were calculated beforehand in our DFT code, with the same PAW files. A threshold shift is the vacuum step of a blank, which is the same stack with a layer of HfO₂, less this stack's. The learned potential is poor for open 4f shells, so it melted Y in place of Dy, and only the DFT relaxation tells the two apart. There Dy is trivalent, with its 4f electrons held in the core, so their levels are left out of the gap. The blank's layer has as many cations as this one. What HSE06 adds to the blank is taken from a blank with eight. No cell was tested for whether bonds still join the silica to the hafnia.", "check_against_measurements": "At this dose the method failed its check. With La, Al and Y, mean shifts from the blank were 0.37 V off, where predicting no shift gives 0.29, though the three came out in the measured order. From the stack with no layer, which wasn't the check's zero, they were 0.20 V off. The measured values were interpolated or scaled from other doses, and the other elements and quantities are unchecked at this one. Measured with Dy alone, in other stacks: about −0.25 V from a 1 nm cap, of which an unknown share reached the interface (Van Elshocht et al., Journal of Vacuum Science and Technology B 27, 209, 2009).", "limits": "There is no silicon channel, gate metal or fixed charge, and the layer was put at the interface by hand. The potentials have no explicit long-range electrostatics. PET-MAD's energies favour large dipoles more than r²SCAN's do, so it probably exaggerates differences between layers. The slab's free faces can set its gap. The melt's height is fixed by an assumed volume for each oxide, which the added thickness mostly repeats.", "note": "This is one small glass. Its step scatters from glass to glass by 0.6 to 1.2 V, depending on the layer, so only the mean of many is a prediction. A state's shares are as our DFT code divides it among the atoms, and another division would give other shares.", "caution": "Some of these results are doubtful; see the notes after them.", "zero_of_the_shifts": "The blank only adds HfO₂ to HfO₂, which should shift nothing, yet its vacuum step lies 0.41 ± 0.05 V from that of the stack with no layer, for an unknown cause. So the zero of these shifts is unsure by about that much, and those from the blank were mostly more negative than the measured ones.", "threshold_shift_of_all_cells_V": {"mean": -0.648, "standard_error": 0.07, "cells": 127, "mean_from_the_stack_with_no_layer": -0.243}, "r2SCAN": {"vacuum_step_hafnia_less_silica_eV": -2.349, "slab_gap_eV": 3.783, "highest_filled_state_shares": {"O": 0.96, "Si": 0.03, "Hf": 0.0, "Dy": 0.01}, "lowest_empty_state_shares": {"O": 0.4, "Si": 0.0, "Hf": 0.6, "Dy": 0.0}, "threshold_shift_V": 0.554, "largest_force_left_eV_per_angstrom": 0.432, "dopants": {"Dy": {"effective_coordination_number": 5.45, "oxygen_bond_angstrom": 2.267, "share_of_its_oxygens_on_Si": 0.54, "share_of_its_oxygens_on_Hf": 0.38}}, "Si_O_Si_bridges": 39, "oxygens_on_one_Si": 18, "O_O_bonds": 0}, "structure_from_the_learned_potentials": {"cell_angstrom": [10.5, 10.5, 31.0], "elements": "O O O O O O O O O O Si O O Si O Si O Si Si Si O O Si O Si Si O O O O O O O O O Si Si Si Si O O O O Si Si Si Si O O O O O O Si O Si Si Si O Si Si O O O Si O O O O O O O O O Hf O O Hf O O O O Hf Hf O Hf Hf O O O O O O O Hf Hf Hf O O O Hf O O O O Hf O O O O O Hf Hf O O O O Hf O O O Hf Hf O O Hf Hf O O O Hf O Hf O O Hf Hf O Hf O Hf O O O Dy Dy O O O O Dy O O O Dy Dy Dy Dy O Dy O O O O Dy O O O Dy O Dy Dy O O", "tags": "111111010110011001101100110001111110100000001100101011010100010101000000212212122222111121121111122112211112221212222211212122112222211111212211111111111111111111111111111111", "positions_angstrom": [[2.502, 5.749, 13.032], [8.338, 8.784, 17.008], [3.865, 5.514, 17.711], [1.184, 0.519, 10.34], [9.811, 5.483, 11.432], [10.057, 2.412, 11.31], [4.453, 9.65, 7.095], [7.172, 9.345, 12.624], [8.537, 1.467, 6.647], [7.202, 6.812, 12.858], [4.014, 6.267, 12.741], [7.376, 3.233, 5.334], [0.946, 4.693, 7.336], [6.657, 5.687, 13.922], [5.728, 0.257, 10.977], [6.876, 3.673, 9.257], [5.668, 2.308, 6.859], [6.143, 0.266, 12.533], [1.027, 2.128, 10.648], [7.638, 4.477, 6.375], [7.527, 4.736, 10.302], [6.982, 2.121, 9.727], [7.037, 1.801, 6.119], [3.736, 7.984, 9.154], [1.422, 1.648, 13.472], [10.319, 10.245, 9.862], [4.227, 7.091, 6.748], [0.634, 2.072, 6.927], [2.06, 8.692, 7.229], [0.953, 7.84, 13.737], [5.114, 5.215, 13.522], [4.259, 6.184, 11.113], [7.177, 1.457, 12.959], [1.052, 0.027, 13.232], [1.55, 9.626, 15.655], [10.15, 5.696, 7.359], [7.163, 7.934, 11.664], [1.544, 3.213, 7.665], [5.978, 0.838, 9.506], [6.539, 0.26, 5.742], [0.088, 8.867, 9.061], [5.784, 6.479, 8.724], [7.687, 3.846, 7.873], [4.573, 2.698, 7.985], [8.89, 8.001, 18.318], [4.879, 7.136, 9.941], [0.469, 8.68, 7.479], [9.09, 5.178, 6.234], [8.218, 7.364, 10.582], [5.279, 3.87, 8.899], [4.96, 0.21, 13.587], [10.352, 9.984, 6.703], [1.949, 2.302, 12.059], [0.647, 9.31, 14.324], [9.738, 0.863, 8.834], [1.42, 6.318, 14.137], [5.798, 6.813, 7.117], [8.796, 5.848, 10.286], [4.536, 1.378, 8.94], [9.944, 0.983, 7.233], [3.575, 8.362, 7.565], [6.623, 6.542, 15.316], [6.461, 5.6, 6.288], [9.304, 9.94, 11.034], [6.073, 9.755, 6.958], [0.228, 5.265, 14.268], [9.519, 5.755, 8.852], [6.605, 8.215, 6.806], [3.15, 3.108, 7.324], [6.627, 10.364, 8.374], [1.504, 2.949, 9.252], [10.481, 7.232, 6.962], [4.849, 1.313, 23.849], [6.968, 7.737, 21.552], [1.347, 8.034, 25.239], [1.344, 9.288, 23.655], [8.816, 9.145, 19.546], [6.596, 5.449, 24.138], [2.174, 6.445, 15.593], [1.349, 6.562, 23.851], [6.595, 4.075, 25.608], [8.343, 9.29, 23.656], [10.096, 5.451, 24.138], [4.849, 2.782, 25.24], [3.167, 5.203, 21.964], [1.318, 3.923, 21.404], [10.247, 1.086, 20.101], [10.015, 10.458, 21.911], [8.346, 6.565, 23.848], [5.181, 7.573, 19.859], [2.832, 0.026, 22.042], [1.35, 4.036, 23.659], [8.292, 1.524, 19.702], [3.193, 7.871, 21.483], [4.339, 3.423, 17.668], [1.473, 8.936, 21.655], [2.983, 1.063, 20.218], [3.098, 1.635, 25.666], [3.096, 4.076, 25.617], [3.119, 0.18, 18.183], [8.424, 3.747, 21.589], [10.092, 1.636, 25.666], [3.098, 6.886, 25.666], [6.542, 2.642, 21.603], [6.648, 5.173, 22.04], [6.692, 6.148, 20.25], [1.712, 5.18, 19.836], [6.596, 9.326, 25.614], [8.347, 1.318, 23.84], [4.847, 6.564, 23.847], [2.365, 3.414, 17.238], [10.094, 0.2, 24.139], [4.78, 3.732, 21.573], [6.595, 6.884, 25.665], [10.096, 6.886, 25.664], [4.853, 9.289, 23.654], [4.844, 4.037, 23.657], [3.096, 0.2, 24.138], [10.069, 5.018, 22.01], [10.057, 2.608, 21.466], [1.346, 1.313, 23.855], [5.146, 8.776, 21.632], [4.848, 8.034, 25.238], [1.373, 2.292, 19.896], [3.097, 9.327, 25.607], [8.347, 2.784, 25.235], [6.374, 1.085, 20.251], [10.302, 7.832, 21.628], [8.347, 4.042, 23.653], [6.601, 1.633, 25.663], [8.346, 8.034, 25.24], [10.095, 4.077, 25.61], [6.599, 0.197, 24.138], [4.684, 2.337, 19.58], [3.099, 2.655, 21.636], [3.364, 6.358, 19.996], [8.68, 8.886, 21.59], [10.434, 0.774, 17.96], [1.347, 2.786, 25.243], [1.292, 10.111, 20.025], [3.098, 5.448, 24.143], [10.092, 9.327, 25.611], [7.924, 4.513, 19.806], [7.851, 6.781, 18.643], [3.789, 0.244, 15.387], [4.719, 9.209, 18.336], [7.1, 0.31, 15.586], [4.273, 7.573, 13.63], [4.86, 8.802, 16.232], [5.813, 8.121, 10.82], [6.648, 2.419, 15.206], [6.352, 0.154, 18.489], [4.695, 10.242, 20.392], [4.986, 5.013, 20.01], [0.513, 2.533, 16.427], [9.196, 0.59, 12.73], [1.526, 5.592, 17.566], [8.213, 0.517, 17.47], [10.287, 4.397, 17.23], [7.345, 8.795, 15.051], [6.724, 10.301, 21.878], [7.571, 4.359, 14.01], [2.681, 7.741, 18.655], [4.712, 2.005, 16.254], [9.577, 4.09, 12.926], [9.525, 9.521, 14.421], [6.147, 4.016, 16.936], [8.484, 2.518, 16.53], [8.18, 4.493, 17.569], [10.443, 2.222, 14.006], [1.302, 9.364, 17.858], [4.375, 6.758, 15.745], [2.317, 1.798, 14.779], [10.416, 7.545, 18.057]]}, "structure_after_r2SCAN": {"cell_angstrom": [10.5, 10.5, 31.0], "elements": "O O O O O O O O O O Si O O Si O Si O Si Si Si O O Si O Si Si O O O O O O O O O Si Si Si Si O O O O Si Si Si Si O O O O O O Si O Si Si Si O Si Si O O O Si O O O O O O O O O Hf O O Hf O O O O Hf Hf O Hf Hf O O O O O O O Hf Hf Hf O O O Hf O O O O Hf O O O O O Hf Hf O O O O Hf O O O Hf Hf O O Hf Hf O O O Hf O Hf O O Hf Hf O Hf O Hf O O O Dy Dy O O O O Dy O O O Dy Dy Dy Dy O Dy O O O O Dy O O O Dy O Dy Dy O O", "tags": "111111010110011001101100110001111110100000001100101011010100010101000000212212122222111121121111122112211112221212222211212122112222211111212211111111111111111111111111111111", "positions_angstrom": [[2.942, 5.395, 13.085], [8.644, 8.619, 16.59], [4.04, 5.514, 17.565], [1.29, 0.481, 10.217], [9.781, 5.501, 11.456], [10.236, 2.369, 11.325], [4.453, 9.65, 7.095], [7.288, 9.326, 12.485], [8.537, 1.467, 6.647], [7.444, 6.852, 12.794], [4.373, 6.018, 12.633], [7.376, 3.233, 5.334], [0.946, 4.693, 7.336], [7.102, 5.529, 13.718], [5.694, 0.186, 10.939], [6.876, 3.673, 9.257], [5.668, 2.308, 6.859], [6.338, 0.263, 12.396], [1.151, 2.06, 10.593], [7.638, 4.477, 6.375], [7.517, 4.748, 10.3], [6.973, 2.12, 9.733], [7.037, 1.801, 6.119], [3.736, 7.984, 9.154], [1.719, 1.465, 13.319], [10.362, 10.255, 9.856], [4.227, 7.091, 6.748], [0.634, 2.072, 6.927], [2.06, 8.692, 7.229], [1.501, 7.656, 13.373], [5.576, 5.0, 13.325], [4.377, 6.031, 11.006], [7.368, 1.49, 12.614], [1.339, -0.114, 12.994], [1.92, 9.419, 15.32], [10.15, 5.696, 7.359], [7.242, 7.929, 11.546], [1.544, 3.213, 7.665], [5.978, 0.838, 9.506], [6.539, 0.26, 5.742], [0.088, 8.867, 9.061], [5.784, 6.479, 8.724], [7.687, 3.846, 7.873], [4.573, 2.698, 7.985], [9.202, 7.774, 17.829], [4.887, 7.12, 9.911], [0.469, 8.68, 7.479], [9.09, 5.178, 6.234], [8.244, 7.373, 10.437], [5.279, 3.87, 8.899], [5.311, 0.32, 13.611], [10.352, 9.984, 6.703], [2.158, 2.228, 11.945], [1.024, 9.075, 13.986], [9.738, 0.863, 8.834], [1.864, 6.204, 14.036], [5.798, 6.813, 7.117], [8.796, 5.829, 10.268], [4.536, 1.378, 8.94], [9.944, 0.983, 7.233], [3.575, 8.362, 7.565], [7.184, 6.257, 15.181], [6.461, 5.6, 6.288], [9.468, 9.961, 11.129], [6.073, 9.755, 6.958], [0.628, 5.219, 14.262], [9.519, 5.755, 8.852], [6.605, 8.215, 6.806], [3.15, 3.108, 7.324], [6.627, 10.364, 8.374], [1.504, 2.949, 9.252], [10.481, 7.232, 6.962], [5.303, 0.879, 23.309], [7.433, 7.323, 21.002], [1.801, 7.6, 24.698], [1.798, 8.854, 23.115], [9.311, 8.871, 19.081], [7.05, 5.016, 23.598], [2.589, 6.472, 15.483], [1.803, 6.129, 23.311], [7.049, 3.641, 25.068], [8.797, 8.856, 23.116], [10.55, 5.017, 23.598], [5.302, 2.349, 24.7], [3.647, 4.784, 21.434], [1.688, 3.514, 20.904], [10.618, 0.724, 19.652], [10.426, 10.054, 21.414], [8.8, 6.132, 23.308], [5.543, 7.152, 19.392], [3.243, -0.372, 21.52], [1.804, 3.603, 23.118], [8.674, 1.241, 19.306], [3.71, 7.458, 21.19], [4.707, 3.315, 17.425], [1.983, 8.503, 21.05], [3.377, 0.704, 19.765], [3.552, 1.201, 25.126], [3.55, 3.642, 25.077], [3.512, -0.226, 17.646], [8.804, 3.342, 20.978], [10.546, 1.202, 25.126], [3.552, 6.452, 25.126], [6.962, 2.244, 21.146], [7.08, 4.764, 21.486], [7.073, 5.736, 19.713], [2.039, 4.816, 19.407], [7.05, 8.892, 25.074], [8.801, 0.884, 23.3], [5.301, 6.131, 23.307], [2.81, 3.325, 16.866], [10.548, -0.234, 23.599], [5.184, 3.3, 21.045], [7.049, 6.45, 25.125], [10.55, 6.452, 25.124], [5.307, 8.855, 23.113], [5.298, 3.604, 23.117], [3.55, -0.234, 23.598], [10.467, 4.617, 21.466], [10.48, 2.221, 21.003], [1.8, 0.879, 23.315], [5.611, 8.344, 21.143], [5.302, 7.6, 24.698], [1.773, 1.947, 19.359], [3.551, 8.893, 25.067], [8.8, 2.35, 24.694], [6.784, 0.683, 19.81], [10.796, 7.425, 21.084], [8.801, 3.608, 23.112], [7.055, 1.199, 25.123], [8.8, 7.601, 24.699], [10.549, 3.644, 25.07], [7.053, -0.236, 23.598], [5.097, 1.938, 19.193], [3.483, 2.246, 21.17], [3.714, 5.975, 19.575], [9.163, 8.443, 21.091], [10.767, 0.5, 17.502], [1.8, 2.352, 24.702], [1.694, 9.845, 19.542], [3.551, 5.014, 23.603], [10.546, 8.894, 25.071], [8.303, 4.179, 19.187], [8.157, 6.574, 18.172], [4.036, 0.042, 15.323], [5.131, 8.834, 17.948], [7.816, 0.196, 14.915], [4.666, 7.306, 13.521], [5.429, 8.465, 15.877], [5.815, 8.067, 10.84], [6.763, 2.213, 14.763], [6.758, -0.222, 18.03], [5.097, 9.851, 19.946], [5.392, 4.52, 19.416], [1.034, 2.273, 16.238], [9.33, 0.469, 12.931], [1.685, 5.411, 17.236], [8.557, 0.375, 16.98], [10.545, 4.053, 16.893], [7.532, 8.529, 14.726], [7.169, 9.88, 21.382], [8.024, 4.211, 13.816], [2.768, 7.563, 18.707], [5.138, 1.731, 16.2], [10.022, 4.002, 12.846], [9.915, 9.129, 14.131], [6.114, 4.2, 16.331], [8.358, 2.426, 16.257], [8.419, 4.472, 16.822], [10.784, 2.024, 13.998], [1.586, 9.029, 17.456], [4.851, 6.319, 15.571], [2.687, 1.599, 14.585], [10.683, 7.212, 17.49]]}, "notes_on_the_results": {"known_limit": "Where our DFT code holds a lanthanide's 4f shell in the core, it uses pslibrary's PAW files with an added f projector. That projector was set by agreement with VASP, so a repeat in VASP isn't wholly independent. "}, "run_times": ["melt and quench of 2 cells with the learned potential PET-MAD, 64 runs (174 atoms): 2,479 to 5,408 s each on 4 vCPUs (AMD EPYC, Intel Xeon).", "r²SCAN relaxation in our DFT code, 127 runs (174 atoms): 151 to 1,354 s each on 16 vCPUs (AMD EPYC, Intel Xeon).", "HSE06 single point in our DFT code, 4 runs (174 atoms): 646 to 1,273 s each on 16 vCPUs (AMD EPYC, Intel Xeon)."]}